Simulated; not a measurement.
{"conductor": "TiSi (FeB type)", "space_group": "Pnma (62)", "shape": "a free-standing (010) film", "atoms_in_the_bare_cut's_repeat": "Ti12Si12", "nominal_thickness_nm_at_r²SCAN's_lattice": 1.09, "series": ["The (010) films of TiSi (FeB type)", "Conductors' bare films of about 1.15 nm in thickness"], "about": "The ballistic conductance counts the channels that are open along the current, with the atoms at rest. It's the most that this perfect periodic structure could pass, with ideal contacts, and isn't a resistivity: a real line conducts far less once it's longer than a mean free path, and roughness can scatter its surface's states most.", "method": "Plane-wave PAW DFT in VASP, in r²SCAN, PBEsol and RPBE, at 450 eV, with the datasets Si and Ti_pv, about 15 Å of vacuum and no dipole correction. The structure is r²SCAN's, and in PBEsol and RPBE it's scaled evenly to that method's own bulk volume, without being relaxed again. The self-consistent run, which gives the work function, has a Gaussian smearing of 0.06 eV, and k-points that span 60 Å or more. In its fixed potential we took the bands and their slopes at 63 k-points in r²SCAN. Our own script then continued each level linearly across its cell of that mesh, found the chemical potential at 300 K, and averaged the number of open channels over the electrons' energies. The bulk's values are calculated likewise, along the same direction. The nominal thickness is that of a layer that holds the conductor's atoms at the bulk's mean volume for an atom. The excess energy is at 0 K, over as much of the bulk crystal as its atoms make. 1 fΩ m² is 10⁻¹⁵ Ω m², and one quantum is 77.5 µS.", "structure_found_by": "It's a flat cut through the crystal. It keeps r²SCAN's bulk lattice along its plane, in the shortest repeat. PBEsol relaxed all its atoms, both as cut and from a shaken start with no symmetry. The shaken one ended no lower, to within 8 meV, so r²SCAN then relaxed the other. Longer repeats and other packings weren't searched, so it needn't be the lowest form, and a real film might reconstruct or break up. r²SCAN's relaxation has 0.1 eV of smearing, and k-points that span 40 Å or more. With those it also tried a start with parallel moments and one with mixed signs. No moment of 0.1 μB stayed that lowers the cell by 3 meV, so the final runs start with no spin.", "tests": "Our sums gave free electrons' exact conductance within 1% in one, two and three dimensions, but they can miscount at a node or a small gap, usually upwards, unless the mesh there is very fine. Several metals' bulk conductances are within about 1% of those that a second code, our DFT code, gave by another method, and CoSi's and CuAl2's within 3%. A finer mesh moved most tested bulks' by at most about 1%. In seven films, of Cu, Ru, Mo, NiAl, MoP, CoSi and NbAs, a cutoff of 600 eV, 5 Å more vacuum, denser k-points or a finer mesh for the bands moved r²SCAN's conductance by at most 1.1%, its excess energy by 0.4% and its work function by 0.03 eV (0.7%). ", "lab_check": "The conductance hasn't been checked against measurements. The work functions missed our check, on 24 clean faces of ten elements, in films of 1.5 nm or more, against Derry, Kern and Worth's recommended values (as arXiv:1902.07811 quotes them). On average r²SCAN's were 0.28 eV (5.9%) off, PBEsol's 0.20 eV (4.2%) and RPBE's 0.41 eV (8.7%), mostly too low, where our mark was 5%. Their changes between faces were 38 to 43% off, against a mark of 35%, though about 89% had the right sign.", "results": {"r²SCAN": {"ballistic_conductance_along": {"[001]": {"in_quanta_of_2e2_over_h_per_nm_of_width": 3.68, "per_area_of_the_cross_section_per_fOhm_m2": 0.261, "the_bulk's_per_fOhm_m2": 0.232, "over_the_bulk's": 1.13, "quanta_with_the_chemical_potential_shifted_by_eV": {"-0.2": 4.27, "-0.1": 3.24, "+0.1": 4.92, "+0.2": 4.96}, "conductivity_over_the_bulk's_if_all_states_had_one_lifetime": 0.591}, "[100]": {"in_quanta_of_2e2_over_h_per_nm_of_width": 3.35, "per_area_of_the_cross_section_per_fOhm_m2": 0.238, "the_bulk's_per_fOhm_m2": 0.239, "over_the_bulk's": 0.998, "quanta_with_the_chemical_potential_shifted_by_eV": {"-0.2": 3.63, "-0.1": 3.1, "+0.1": 3.65, "+0.2": 3.64}, "conductivity_over_the_bulk's_if_all_states_had_one_lifetime": 0.47}}, "density_of_states_at_the_chemical_potential_per_eV_and_atom_of_the_conductor": 0.537, "the_bulk's_density_of_states": 0.239, "work_function_eV": 3.95, "excess_energy_eV_per_atom": 0.341, "excess_energy_per_nominal_surface_J_m2": 2.02}, "PBEsol": {"lengths_scaled_by": 0.9945, "ballistic_conductance_along": {"[001]": {"in_quanta_of_2e2_over_h_per_nm_of_width": 4.01, "per_area_of_the_cross_section_per_fOhm_m2": 0.287, "the_bulk's_per_fOhm_m2": 0.245, "over_the_bulk's": 1.17, "quanta_with_the_chemical_potential_shifted_by_eV": {"-0.2": 4.41, "-0.1": 3.33, "+0.1": 4.77, "+0.2": 5.5}, "conductivity_over_the_bulk's_if_all_states_had_one_lifetime": 0.623}, "[100]": {"in_quanta_of_2e2_over_h_per_nm_of_width": 3.48, "per_area_of_the_cross_section_per_fOhm_m2": 0.249, "the_bulk's_per_fOhm_m2": 0.254, "over_the_bulk's": 0.98, "quanta_with_the_chemical_potential_shifted_by_eV": {"-0.2": 4.12, "-0.1": 3.38, "+0.1": 3.71, "+0.2": 4.39}, "conductivity_over_the_bulk's_if_all_states_had_one_lifetime": 0.456}}, "density_of_states_at_the_chemical_potential_per_eV_and_atom_of_the_conductor": 0.592, "the_bulk's_density_of_states": 0.261, "work_function_eV": 4.01, "excess_energy_eV_per_atom": 0.366, "excess_energy_per_nominal_surface_J_m2": 2.19}, "RPBE": {"lengths_scaled_by": 1.0103, "ballistic_conductance_along": {"[001]": {"in_quanta_of_2e2_over_h_per_nm_of_width": 3.86, "per_area_of_the_cross_section_per_fOhm_m2": 0.272, "the_bulk's_per_fOhm_m2": 0.235, "over_the_bulk's": 1.16, "quanta_with_the_chemical_potential_shifted_by_eV": {"-0.2": 4.57, "-0.1": 3.41, "+0.1": 4.89, "+0.2": 5.14}, "conductivity_over_the_bulk's_if_all_states_had_one_lifetime": 0.607}, "[100]": {"in_quanta_of_2e2_over_h_per_nm_of_width": 3.45, "per_area_of_the_cross_section_per_fOhm_m2": 0.243, "the_bulk's_per_fOhm_m2": 0.243, "over_the_bulk's": 1.0, "quanta_with_the_chemical_potential_shifted_by_eV": {"-0.2": 3.91, "-0.1": 3.18, "+0.1": 3.72, "+0.2": 4.05}, "conductivity_over_the_bulk's_if_all_states_had_one_lifetime": 0.471}}, "density_of_states_at_the_chemical_potential_per_eV_and_atom_of_the_conductor": 0.626, "the_bulk's_density_of_states": 0.273, "work_function_eV": 3.81, "excess_energy_eV_per_atom": 0.3, "excess_energy_per_nominal_surface_J_m2": 1.74}}, "agreement_on_the_conductance_per_area": {"[001]": {"range_across_methods_as_percent_of_their_mean": 9, "it_is": "above the bulk's in every method"}, "[100]": {"range_across_methods_as_percent_of_their_mean": 4, "it_is": "within 3% of the bulk's in at least one method"}}, "inside_the_film": {"about": "In r²SCAN. The shares of the conductance along [001] weigh each state by its projections on the atoms' spheres, which favour d orbitals.", "layers": 6, "spacings_of_the_top_layers_in_the_bulk_and_here_A": [[1.817, 1.769], [1.817, 1.831], [1.817, 1.814]], "percent_of_the_conductance_by_layer_from_the_top": [["Ti2Si2", 27.4], ["Ti2Si2", 11.3], ["Ti2Si2", 11.4], ["Ti2Si2", 11.4], ["Ti2Si2", 11.3], ["Ti2Si2", 27.4]]}, "structure_in_r²SCAN": {"repeat_A": [[4.9922, 0.0, 0.0], [0.0, 6.5106, 0.0]], "currents'_directions": {"[001]": [1.0, 0.0, 0.0], "[100]": [0.0, 1.0, 0.0]}, "atoms_A": [["Si", 6.947, 6.268, 7.408], ["Si", 5.534, 9.523, 7.408], ["Ti", 4.434, 5.394, 7.677], ["Ti", 3.055, 8.65, 7.677], ["Si", 3.204, 6.797, 9.349], ["Si", 4.285, 10.053, 9.349], ["Ti", 5.615, 7.669, 9.274], ["Ti", 1.873, 4.414, 9.274], ["Si", 6.763, 6.227, 11.137], ["Si", 5.717, 9.482, 11.137], ["Ti", 4.352, 5.361, 11.149], ["Ti", 3.136, 8.617, 11.149], ["Si", 3.221, 6.794, 12.963], ["Si", 4.267, 10.05, 12.963], ["Ti", 5.632, 7.66, 12.951], ["Ti", 1.856, 4.405, 12.951], ["Si", 6.781, 6.224, 14.751], ["Si", 5.7, 9.479, 14.751], ["Ti", 4.369, 5.352, 14.826], ["Ti", 3.119, 8.607, 14.826], ["Si", 3.038, 6.754, 16.692], ["Si", 4.451, 10.009, 16.692], ["Ti", 5.551, 7.627, 16.423], ["Ti", 1.937, 4.371, 16.423]]}, "run_times": ["r²SCAN relaxation of a bulk crystal, in VASP, 2 runs (8 atoms): 117 to 236 s each on 16 vCPUs (AMD EPYC).", "r²SCAN bands of a bulk crystal, in VASP (8 atoms): 3,842 s on 32 vCPUs (AMD EPYC).", "PBEsol relaxation of a bulk crystal, in VASP, 2 runs (8 atoms): 34 to 178 s each on 16 vCPUs (Intel Xeon).", "PBEsol bands of a bulk crystal, in VASP (8 atoms): 1,099 s on 32 vCPUs (AMD EPYC).", "RPBE relaxation of a bulk crystal, in VASP, 2 runs (8 atoms): 49 to 155 s each on 16 vCPUs (AMD EPYC, Intel Xeon).", "RPBE bands of a bulk crystal, in VASP (8 atoms): 1,544 s on 32 vCPUs (AMD EPYC).", "PBEsol relaxation of a film, in VASP, 2 runs (24 atoms): 434 to 697 s each on 32 vCPUs (AMD EPYC, Intel Xeon).", "r²SCAN relaxation of a film, in VASP (24 atoms): 1,823 s on 32 vCPUs (Intel Xeon).", "r²SCAN single point of a film, in VASP, 2 runs (24 atoms): 1,434 to 2,479 s each on 32 vCPUs (Intel Xeon).", "r²SCAN bands of a film, in VASP (24 atoms): 2,053 s on 32 vCPUs (Intel Xeon).", "r²SCAN single point of a bulk crystal, in VASP (8 atoms): 557 s on 16 vCPUs (AMD EPYC).", "PBEsol bands of a film, in VASP (24 atoms): 832 s on 32 vCPUs (AMD EPYC).", "PBEsol single point of a bulk crystal, in VASP (8 atoms): 187 s on 16 vCPUs (AMD EPYC).", "RPBE bands of a film, in VASP (24 atoms): 729 s on 32 vCPUs (Intel Xeon).", "RPBE single point of a bulk crystal, in VASP (8 atoms): 165 s on 16 vCPUs (AMD EPYC)."]}